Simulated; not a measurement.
{"series": "Al(CH3CH(CH2)CH3)I* → Al(CH3CH(CH2)CH3)* + I* (CH3CH(CH2)CH3 is isobutyl, C4H9), on the clean faces of conductors", "what_changes": "the face", "about": "These values are gathered from the members' own records, and the series may have further members that aren't given here. A pair of members is compared in the methods that have both. The methods disagree on it if two put it in opposite orders, each by more than any stated margin, and it's otherwise too close to tell if one is within that margin. Signs are counted likewise. A percentage is null where the mean size is within the margin. Agreement between methods doesn't show that they're right.", "quantities": [{"quantity": "the reaction's energy, in eV", "methods_and_checks": ["Plane-wave PAW DFT. rev-vdW-DF2 made the structures and vibrations, from starts that learned potentials proposed, and r²SCAN+rVV10, optB88-vdW and RPBE are single points on those structures. optB88-vdW is close kin to rev-vdW-DF2, so their agreement shows little, and RPBE has no dispersion, so it binds large fragments too weakly. A star marks what is adsorbed. Each fragment is alone in its cell on a clean face, where a film that grows is crowded and rough. Energies are electronic, with no zero-point energy unless they say so. Against 9 binding energies of H, O and small molecules on Ru, Rh and Ir, derived from measurements, the mean absolute error was 0.33 eV (29% of the mean size) in rev-vdW-DF2, 0.49 (43%) in r²SCAN+rVV10, 0.33 (29%) in optB88-vdW and 0.29 (25%) in RPBE. In rev-vdW-DF2, all of them were too strong. RPBE's error is mostly that of NH₃ and two alkanes, which it binds too weakly or not at all. In rev-vdW-DF2, 7 differences between them of over 0.2 eV (0.61 on average) were 25% off, and 100% had the right sign. So rev-vdW-DF2 missed our pass mark (0.2 eV and 25%, with differences under 50% off and 85% right in sign). Trends between faces are barely tested. No measured case had a halogen, a precursor or a large ligand, or was on Mo or a compound. In all 26 whole reactions that were checked against tabulated enthalpies (of metal halides, carbonyls and RuO₄), all four methods put the way from the gaseous precursor to the film too far uphill, by a mean 1.6 to 1.9 eV a molecule (47% to 57% of the mean size). Their spread doesn't show this error, and how it's shared among the steps is unknown."], "members": [{"member": "Al₃Sc(111)", "rev-vdW-DF2": -0.07, "r²SCAN+rVV10": -0.13, "optB88-vdW": -0.06, "RPBE": -0.1}, {"member": "Al₃Ta(110)", "rev-vdW-DF2": 0.31, "r²SCAN+rVV10": 0.36, "optB88-vdW": 0.32, "RPBE": 0.21}, {"member": "Al₃Ti(110)", "rev-vdW-DF2": 0.13, "r²SCAN+rVV10": 0.11, "optB88-vdW": 0.14, "RPBE": 0.04}, {"member": "D0₂₃-ZrAl₃(110)", "rev-vdW-DF2": -0.04, "r²SCAN+rVV10": -0.05, "optB88-vdW": -0.02, "RPBE": -0.15}, {"member": "γ-TiAl(110)", "rev-vdW-DF2": 0.02, "r²SCAN+rVV10": 0.01, "optB88-vdW": 0.02, "RPBE": -0.08}, {"member": "η₂-CuAl(001)", "rev-vdW-DF2": -0.07, "r²SCAN+rVV10": 0.05, "optB88-vdW": -0.09, "RPBE": -0.16}, {"member": "θ-CuAl₂(001)", "rev-vdW-DF2": 0.19, "r²SCAN+rVV10": 0.02, "optB88-vdW": 0.33, "RPBE": 0.16}, {"member": "θ-CuAl₂(101)", "rev-vdW-DF2": -0.1, "r²SCAN+rVV10": -0.25, "optB88-vdW": 0.01, "RPBE": -0.24}], "agreement": {"margin": 0.05, "all methods but RPBE": {"on_each_member's_sign": {"agree": 3, "disagree": 0, "too_close_to_tell": 5}, "on_each_pair's_order": {"agree": 15, "disagree": 4, "too_close_to_tell": 9}}, "all methods": {"on_each_member's_sign": {"agree": 2, "disagree": 0, "too_close_to_tell": 6}, "on_each_pair's_order": {"agree": 14, "disagree": 5, "too_close_to_tell": 9}}, "r²SCAN+rVV10 against rev-vdW-DF2": {"on_each_member's_sign": {"agree": 4, "disagree": 0, "too_close_to_tell": 4}, "on_each_pair's_order": {"agree": 19, "disagree": 1, "too_close_to_tell": 8}, "mean_difference": -0.0312, "mean_absolute_difference_as_percent_of_the_mean_size": 63.4, "mean_absolute_difference_in_changes_between_members_as_percent_of_their_mean_size": 66.0}, "optB88-vdW against rev-vdW-DF2": {"on_each_member's_sign": {"agree": 5, "disagree": 0, "too_close_to_tell": 3}, "on_each_pair's_order": {"agree": 19, "disagree": 0, "too_close_to_tell": 9}, "mean_difference": 0.035, "mean_absolute_difference_as_percent_of_the_mean_size": 34.4, "mean_absolute_difference_in_changes_between_members_as_percent_of_their_mean_size": 35.2}, "RPBE against rev-vdW-DF2": {"on_each_member's_sign": {"agree": 5, "disagree": 0, "too_close_to_tell": 3}, "on_each_pair's_order": {"agree": 21, "disagree": 0, "too_close_to_tell": 7}, "mean_difference": -0.0862, "mean_absolute_difference_as_percent_of_the_mean_size": 74.2, "mean_absolute_difference_in_changes_between_members_as_percent_of_their_mean_size": 25.1}}}, {"quantity": "the barrier, as the rise from the reactants to the highest of them, the top and the products, in eV", "methods_and_checks": ["Plane-wave PAW DFT. rev-vdW-DF2 made the structures and vibrations, from starts that learned potentials proposed, and r²SCAN+rVV10, optB88-vdW and RPBE are single points on those structures. optB88-vdW is close kin to rev-vdW-DF2, so their agreement shows little, and RPBE has no dispersion, so it binds large fragments too weakly. A star marks what is adsorbed. Each fragment is alone in its cell on a clean face, where a film that grows is crowded and rough. Energies are electronic, with no zero-point energy unless they say so. Against 15 barriers of small molecules on Ru, Rh, Ir and NiAl, derived from measurements (three are those of functionals that match molecular beams, one of them RPBE), the mean absolute error was 0.41 eV (46% of the mean size) in rev-vdW-DF2, 0.50 (55%) in r²SCAN+rVV10, 0.35 (39%) in optB88-vdW and 0.16 (18%) in RPBE. On average rev-vdW-DF2 put the 7 from the gas 0.56 eV (77%) too low, the 5 splittings on the surface 0.29 eV (31%) too low and the 3 recombinations 0.28 eV (22%) too high. In rev-vdW-DF2, 29 differences between them of over 0.2 eV (0.87 on average) were 58% off, and 86% had the right sign. So rev-vdW-DF2 missed our pass mark (0.2 eV and 25%, with differences under 50% off and 85% right in sign). RPBE met it. Trends between faces are barely tested. No measured case had a halogen, a precursor or a large ligand, or was on Mo or a silicide. In all 26 whole reactions that were checked against tabulated enthalpies (of metal halides, carbonyls and RuO₄), all four methods put the way from the gaseous precursor to the film too far uphill, by a mean 1.6 to 1.9 eV a molecule (47% to 57% of the mean size). Their spread doesn't show this error, and how it's shared among the steps is unknown."], "members": [{"member": "Al₃Sc(111)", "rev-vdW-DF2": 0.08, "r²SCAN+rVV10": 0.05, "optB88-vdW": 0.06, "RPBE": 0.1}, {"member": "Al₃Ta(110)", "note": "In DFT a rough band between a minimum of the reactants and one of the products showed no saddle above both, so the top is the highest minimum on it.", "rev-vdW-DF2": 0.34, "r²SCAN+rVV10": 0.36, "optB88-vdW": 0.35, "RPBE": 0.21}, {"member": "Al₃Ti(110)", "rev-vdW-DF2": 0.13, "r²SCAN+rVV10": 0.11, "optB88-vdW": 0.14, "RPBE": 0.1}, {"member": "D0₂₃-ZrAl₃(110)", "rev-vdW-DF2": 0.02, "r²SCAN+rVV10": 0.03, "optB88-vdW": 0.03, "RPBE": 0.0}, {"member": "γ-TiAl(110)", "rev-vdW-DF2": 0.04, "r²SCAN+rVV10": 0.05, "optB88-vdW": 0.04, "RPBE": 0.0}, {"member": "η₂-CuAl(001)", "rev-vdW-DF2": 0.17, "r²SCAN+rVV10": 0.2, "optB88-vdW": 0.2, "RPBE": 0.21}, {"member": "θ-CuAl₂(001)", "rev-vdW-DF2": 0.28, "r²SCAN+rVV10": 0.42, "optB88-vdW": 0.33, "RPBE": 0.24}, {"member": "θ-CuAl₂(101)", "rev-vdW-DF2": 0.3, "r²SCAN+rVV10": 0.19, "optB88-vdW": 0.32, "RPBE": 0.3}], "agreement": {"margin": 0.05, "all methods but RPBE": {"on_each_member's_sign": {"agree": 5, "disagree": 0, "too_close_to_tell": 3}, "on_each_pair's_order": {"agree": 19, "disagree": 1, "too_close_to_tell": 8}}, "all methods": {"on_each_member's_sign": {"agree": 5, "disagree": 0, "too_close_to_tell": 3}, "on_each_pair's_order": {"agree": 17, "disagree": 3, "too_close_to_tell": 8}}, "r²SCAN+rVV10 against rev-vdW-DF2": {"on_each_member's_sign": {"agree": 5, "disagree": 0, "too_close_to_tell": 3}, "on_each_pair's_order": {"agree": 19, "disagree": 1, "too_close_to_tell": 8}, "mean_difference": 0.00625, "mean_absolute_difference_as_percent_of_the_mean_size": 27.2, "mean_absolute_difference_in_changes_between_members_as_percent_of_their_mean_size": 51.9}, "optB88-vdW against rev-vdW-DF2": {"on_each_member's_sign": {"agree": 6, "disagree": 0, "too_close_to_tell": 2}, "on_each_pair's_order": {"agree": 20, "disagree": 0, "too_close_to_tell": 8}, "mean_difference": 0.0137, "mean_absolute_difference_as_percent_of_the_mean_size": 11.0, "mean_absolute_difference_in_changes_between_members_as_percent_of_their_mean_size": 16.0}, "RPBE against rev-vdW-DF2": {"on_each_member's_sign": {"agree": 6, "disagree": 0, "too_close_to_tell": 2}, "on_each_pair's_order": {"agree": 19, "disagree": 0, "too_close_to_tell": 9}, "mean_difference": -0.025, "mean_absolute_difference_as_percent_of_the_mean_size": 23.5, "mean_absolute_difference_in_changes_between_members_as_percent_of_their_mean_size": 38.8}}}]}